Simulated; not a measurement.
{"formula": "ErMn2O5", "space_group": "Pbam", "property": "refractive index and optical absorption", "method": {"name": "r²SCAN+U by independent particles, moved to HSE06's gap, without excitons, local fields, phonons or spin–orbit coupling", "program": "our DFT code", "known_error": "We have no test on magnets or with 4f electrons held in the core, and in our tests on 54 other crystals with direct gaps over 1.2 eV, it missed the refractive index measured below the gap by 3% on average."}, "notes": ["The onsets share the error of HSE06's gap. In our tests on 44 magnetic insulators of 3d metals, HSE06 missed the measured gap, mostly an edge of absorption, by 0.7 eV on average, and was usually too wide.", "The remaining notes are on the crystal's structure and ground state.", "Er is calculated as trivalent, with its 4f electrons held in the core, so their moment and levels are left out. Its PAW file is pslibrary's, regenerated with an added f projector that was set by agreement with VASP.", "In our tests on oxides, the gap in r²SCAN with a U missed measured ones by 0.5 eV on average, and was about as often too wide as too narrow.", "r²SCAN+U can choose the wrong magnetic order, or give one to a crystal that really has none."], "values": {"refractive_index_at_long_wavelengths": 2.26, "electronic_permittivity": 5.11, "refractive_index_at_589_nm": 2.36, "refractive_index_at_589_nm_by_polarisation": {"along a": 2.25, "along b": 2.38, "along c": 2.43}, "birefringence_at_long_wavelengths": 0.173, "birefringence_at_589_nm": 0.187, "abbe_number": 17, "onset_of_direct_absorption_at_1_per_μm_eV": 3.4, "onset_above_band_gap_eV": 0.34, "onset_of_direct_absorption_at_10_per_μm_eV": 3.72, "direct_absorption_at_589_nm_per_μm": 0, "efficiency_of_an_ideal_solar_cell_0.5_μm_thick_by_direct_absorption_percent": 2.1}, "structure": {"cell": {"a": 7.182, "b": 8.44, "c": 5.674}, "sites": [["Er", "4g", 0.1361, 0.3291, 0], ["Mn", "4e", 0, 0, 0.2538], ["Mn", "4h", 0.0862, 0.6514, 0.5], ["O", "4f", 0, 0.5, 0.2692], ["O", "4g", 0.1642, 0.0573, 0], ["O", "4h", 0.1509, 0.0693, 0.5], ["O", "8i", 0.1078, 0.7939, 0.2405]], "relaxed_in": "r²SCAN+U (U = 1.7 eV on Mn)", "starting_structure": "a measured one from the Crystallography Open Database"}, "ground_state": {"method": "r²SCAN+U", "program": "our DFT code", "energy_above_hull_meV_per_atom": 0, "magnetic_order_without_4f_moments": "antiferromagnetic"}, "notes_on_the_results": {"notes": ["Every transition is moved up by 1.34 eV, which makes the least direct gap 3.10 eV, as in HSE06. The band gap in HSE06 is 3.06 eV, and without phonons nothing is absorbed between the two.", "The transition across r²SCAN+U's least direct gap is forbidden or nearly so: its Kane energy 2|p|²/m is under 0.01 eV. The first transition at that point whose mean Kane energy is 1 eV or more lies 1.71 eV higher.", "Some polarisation reaches 1 per μm at 3.30 eV, and at 3.50 eV all of them do, a spread of 0.20 eV. By axis, it is first reached at 3.43 eV along a, 3.50 eV along b and 3.30 eV along c.", "Up to 10 eV, the mean ε₂, smoothed, has a peak of 6.5 at 6.1 eV.", "Sunlight (AM1.5G) offers 1.5 mA/cm² above the band gap of 3.06 eV, of which a film 500 nm thick on a mirror, with no reflection at its front, absorbs 0.8. With only the radiative loss of a perfect absorber with that gap, a film's efficiency would be 2.1%.", "In a magnet one shift for all transitions is crude, and those within an ion's own shell, which colour many such crystals, are missing. Its magnetic order, with its orbitals, has less symmetry than the given structure, and so adds to any difference between polarisations. Domains, or warmth, would average that part out. The 4f electrons of Er are held in the core, so every transition from or to them is missing, and the real crystal can absorb light below these onsets."]}, "run_times": {"this_property": ["Our DFT code, HSE06 single point with band energies (64 atoms, 8 k-points, bands at 7 k-points, spin-polarised): 21 min on 32 vCPUs (AMD EPYC).", "Our DFT code, r²SCAN+U single point with independent-particle optics, 2 runs (64 atoms, 64 k-points, spin-polarised): 11 min (1 k-point for the optics, 204 empty bands) and 2.0 h (282 empty bands) on 16 vCPUs (AMD EPYC).", "Together these used 45 vCPU-hours."]}}